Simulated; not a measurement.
{"formula": "RhPt3", "space_group": "Pm-3m", "property": "plasma frequency and Fermi velocity", "method": {"name": "r²SCAN", "program": "The DFT code and BoltzTraP2 26.3.1", "known_error": "In our tests on 28 metals, its plasma frequencies missed the measured ones by 13% in the median and were mostly too high, most of all in the magnets Fe and FeSn, at 1.7 and 2.6 times the measured."}, "notes": ["BoltzTraP2 interpolated the bands from 770 irreducible k-points. The sums over the Fermi surface are at 300 K, without spin–orbit coupling. The plasma frequency is Drude's, unscreened. All electrons are taken to have one mean free path λ, which isn't calculated. Correlations that make electrons heavier are left out.", "These are the figures of the magnetic order that is given, and can change much with that order.", "The remaining notes are on the crystal's structure and ground state.", "The magnetic orders were compared without spin–orbit coupling, which is strong on Rh, and can change which is lowest."], "caution": "The crystal's structure or ground state is in some doubt; see the notes after the results.", "values": {"plasma_frequency_eV": 7.61, "rms_fermi_velocity_1e5_m_per_s": 4.9, "resistivity_times_mean_free_path_1e-16_ohm_m2": 4.81, "spin_polarisation_of_current_percent": -7}, "structure": {"cell": {"a": 3.913}, "sites": [["Rh", "1a", 0, 0, 0], ["Pt", "3c", 0, 0.5, 0.5]], "relaxed_in": "r²SCAN", "starting_structure": "a calculated one from the Materials Project"}, "ground_state": {"method": "r²SCAN", "program": "dft", "energy_above_hull_meV_per_atom": 10, "magnetic_order": "ferromagnetic"}, "notes_on_the_results": {"notes": ["The mean plasma frequency is 5.20 eV for the majority spin and 5.56 eV for the minority spin, which add in squares. In these sums the two spins have 0.69 and 0.69 states per eV and atom, with root-mean-square velocities of 4.72 and 5.08 × 10⁵ m/s. With one relaxation time, the current's spin polarisation is 7%, in favour of the minority spin.", "The remaining notes are on the crystal's structure and ground state.", "The crystal lies 10 meV per atom above another structure of this formula, one from the Materials Project in space group I4/mmm.", "DFT often gives a metal weak moments that the real one lacks, so this one's may not be real.", "Spin–orbit coupling takes the ground state's largest spin moment from 0.74 to 0.34 μB."]}, "run_times": {"this_property": ["r²SCAN single point with band energies, 5 runs (4 atoms, 3,456 k-points, spin-polarised): from 14 s (bands at 60 k-points) to 30 s (bands at 320 k-points) on 4 vCPUs (AMD EPYC), summing to 2.0 min.", "r²SCAN single point with band energies, 2 runs (4 atoms, 3,456 k-points, spin-polarised): 11 s (bands at 330 k-points) and 14 s (bands at 770 k-points) on 16 vCPUs (AMD EPYC).", "BoltzTraP2, band interpolation and Boltzmann transport, 4 runs (4 atoms): from 30 s (20 bands, 60 irreducible k-points) to 45 s (22 bands, 770 irreducible k-points) on 4 vCPUs (AMD EPYC), summing to 2.5 min.", "Together these used 25 vCPU-minutes."]}}